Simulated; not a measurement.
{"formula": "Rb2AgVBr6", "space_group": "C2/m", "property": "effective masses", "method": {"name": "r²SCAN+U+rVV10 without spin–orbit coupling or phonons, as the bare bands' conductivity masses, averaged over each edge's carriers at 300 K", "program": "The DFT code and BoltzTraP2 26.3.1"}, "notes": ["A carrier's mass is the harmonic mean over directions.", "The distance to the next band is the least at one k-point, among the states within 0.1 eV of the edge.", "The moments are held in their order, which a real crystal may have lost at 300 K. Another order, even of nearly the same energy, can halve or double a heavy mass.", "Values are capped at 50 mₑ. A heavier mass is only rough, and the interpolation's noise can make it far too light.", "These masses can depend strongly on the U, and with the same U two codes differed by a quarter in one of our tests. Real carriers in such a crystal may hop as small polarons, which are left out.", "The remaining notes are on the crystal's structure and ground state.", "In our tests on five chlorides and bromides, the gap in r²SCAN with a U was up to 1.5 eV too narrow.", "r²SCAN+U+rVV10 can choose the wrong magnetic order, or give one to a crystal that really has none.", "With a U, an order of the d orbitals can distort a crystal far more than it really does."], "caution": "Some of these results are doubtful; see the notes after them.", "values": {"electron_mass_mₑ": 7.8, "electron_masses_by_direction_mₑ": {"along b": 2.8, "along a": 39, "normal to the ab plane": "over 50"}, "electron_density_of_states_mass_mₑ": 6.9, "effective_density_of_conduction_states_at_300_K_per_cm3": 4.5e+20, "distance_to_the_next_conduction_band_of_its_spin_eV": 1.16, "hole_mass_mₑ": 4.9, "hole_masses_by_direction_mₑ": {"at 5° from a": 2.4, "along b": 7.1, "at 5° from the normal to the ab plane": 19}, "hole_density_of_states_mass_mₑ": 8.7, "effective_density_of_valence_states_at_300_K_per_cm3": 6.4e+20, "distance_to_the_next_valence_band_of_its_spin_eV": 0.0}, "structure": {"cell": {"a": 12.519, "b": 7.359, "c": 6.788, "beta": 99.75}, "sites": [["Rb", "4i", 0.3316, 0, 0.2529], ["Ag", "2a", 0, 0, 0], ["V", "2c", 0, 0, 0.5], ["Br", "4i", 0.1681, 0, 0.783], ["Br", "8j", 0.0869, 0.246, 0.3133]], "relaxed_in": "r²SCAN+U+rVV10 (U = 1 eV on V)", "starting_structure": "a calculated one, made by putting other elements into a structure from the Materials Project or the Crystallography Open Database and relaxing it with the learned potential PET-OMat"}, "ground_state": {"method": "r²SCAN+U+rVV10", "program": "dft", "energy_above_hull_meV_per_atom": 12, "magnetic_order": "antiferromagnetic", "kind_of_order_is_decided_in_this_method": false}, "notes_on_the_results": {"notes": ["Electrons: 2.78 mₑ along b, 38.7 along a and 1600 normal to the ab plane, with a harmonic mean of 7.76. Their density-of-states mass, with all bands and valleys, is 6.90 mₑ. At the edge's own wavevector, the next band of its spin lies 1.32 eV higher. Among the states within 0.1 eV of the edge, that vertical distance falls to about 1.16 eV.", "The gap of these bands, 0.90 eV, is well under HSE06's, 2.08, but HSE06 can overstate the gaps of such compounds, so either may be the nearer.", "The magnetic cell is twice as large as the crystal's primitive cell. That folds the bands, so the next band can be the same one, brought from another wavevector.", "The remaining notes are on the crystal's structure and ground state.", "The crystal's relaxation began in space group P-3m1 with 10 atoms in the primitive cell, and didn't keep that symmetry.", "The magnetic order is undecided, since the lowest states are too close to rank with confidence."], "on_the_method": {"known_error": "We have no test on magnets or on bands as narrow as its electrons' and holes', whose masses depend strongly on the functional and the U, and whose real carriers often hop as small polarons."}}, "run_times": {"this_property": ["r²SCAN+U+rVV10 single point with band energies, 6 runs (20 atoms, 72 k-points, spin-polarised): from 39 s (bands at 2 k-points) to 4.1 min (bands at 320 k-points) on 16 vCPUs, summing to 12 min.", "BoltzTraP2, band interpolation and Boltzmann transport (20 atoms, 10 bands, 465 irreducible k-points): 4 s on 4 vCPUs (AMD EPYC).", "Together these used 3.1 vCPU-hours."]}}